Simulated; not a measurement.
{"formula": "Co3CrO8", "space_group": "C2/m", "property": "magnetic ordering temperature, exchange couplings and magnons", "method": {"name": "r²SCAN+U+rVV10 (U = 2.3 eV on Co and 1 eV on Cr) fit to collinear orders' energies, with a classical Monte Carlo", "program": "The DFT code and UppASD 6.0.2", "known_error": "On oxides and fluorides with a U it was mostly too low, and came within a quarter of the measured ordering temperature for 7 of 9 in our first test but only 1 of 11 in a second, where it gave 0.1 to 2 times the measured one, and it was far too high for a ferromagnetic iodide."}, "notes": ["These values belong to the calculated collinear order, which may well not be the real one, and another order would have others.", "The couplings are from the energies of collinear orders, with the relaxed crystal held. 25 runs were made, in cells of up to 24 atoms. The k-meshes have 80 to 162 points.", "The model leaves out anisotropy, which can hold a collinear order against a small gain.", "The Curie–Weiss temperature is much rougher than an ordering temperature, and can have the wrong sign where couplings compete.", "A coupling's neighbours are the number of such pairs that an atom of its first site has, on average.", "With a U the couplings and magnons may still be too strong. Classical spins order too low, which can hide that in the temperature.", "An element's sites are numbered as they come in the structure.", "The remaining notes are on the crystal's structure and ground state.", "In our tests on oxides, the gap in r²SCAN with a U missed measured ones by 0.5 eV on average, and was about as often too wide as too narrow.", "r²SCAN+U+rVV10 can choose the wrong magnetic order, or give one to a crystal that really has none.", "With a U, an order of the d orbitals can distort a crystal far more than it really does."], "caution": "Some of these results are doubtful; see the notes after them.", "values": {"curie_temperature_K": null, "mean_field_temperature_K": null, "curie_weiss_temperature_K": 71, "model_keeps_the_order": false, "magnon_bandwidth_meV": null, "mean_spins_with_what_they_induce_μB": {"Co2": 1.0, "Co1": 1.0, "Cr": 2.0}, "chief_couplings": [{"pair": "Co2–Co2", "distance_Å": 2.8, "neighbours": 2, "spins": "parallel", "J_meV": -4.1}, {"pair": "Co2–Co2", "distance_Å": 4.7, "neighbours": 2, "spins": "parallel", "J_meV": 1.7}, {"pair": "Co2–Co2", "distance_Å": 4.93, "neighbours": 2, "spins": "parallel", "J_meV": -0.9}, {"pair": "Co1–Cr", "distance_Å": 2.8, "neighbours": 2, "spins": "opposed", "J_meV": 3.4}, {"pair": "Co1–Cr", "distance_Å": 4.93, "neighbours": 2, "spins": "opposed", "J_meV": 0.6}, {"pair": "Co2–Co1", "distance_Å": 2.84, "neighbours": 2, "spins": "opposed", "J_meV": -5.2}, {"pair": "Co2–Cr", "distance_Å": 2.84, "neighbours": 2, "spins": "parallel", "J_meV": 14.3}, {"pair": "Co2–Cr", "distance_Å": 4.87, "neighbours": 2, "spins": "parallel", "J_meV": -2.3}, {"pair": "Cr–Cr", "distance_Å": 5.45, "neighbours": 2, "spins": "parallel", "J_meV": -5.2}]}, "structure": {"cell": {"a": 9.405, "b": 5.593, "c": 5.449, "beta": 122.42}, "sites": [["Co", "2a", 0, 0, 0], ["Co", "4f", 0.25, 0.25, 0.5], ["Cr", "2b", 0, 0.5, 0], ["O", "4i", 0.2352, 0, 0.2563], ["O", "4i", 0.2586, 0, 0.7323], ["O", "8j", 0.0153, 0.2477, 0.2436]], "relaxed_in": "r²SCAN+U+rVV10 (U = 2.3 eV on Co and 1 eV on Cr)", "starting_structure": "a calculated one from the Alexandria database"}, "ground_state": {"method": "r²SCAN+U+rVV10", "program": "dft", "energy_above_hull_meV_per_atom": 237, "magnetic_order": "ferrimagnetic", "kind_of_order_is_decided_in_this_method": false}, "notes_on_the_results": {"notes": ["They are fitted to E = −Σ J e·e over pairs of unit vectors, so a positive J favours parallel spins. There are 16 couplings, out to 5.5 Å, which take in those of longer bonds. Of the couplings, 7 are too small to tell from none, and taken as none. The fit has no separate term for 3 bonds within that reach, the shortest at 5.47 Å, so their couplings are either missing or taken in by others. The fit misses the energies by 0.53 meV per spin, where those energies span 36 meV per spin. With only 7 of the couplings it misses by 1.1, so the others may be standing in for something else, and the results are rough.", "All of one atom's couplings add up to: Co2 +27.8, Co1 +12.8, Cr +29.7 meV. In such a sum each counts as positive where it favours this order. In the model, parallel spins lie 6.4 meV per spin above this order, with the structure held.", "Cooled in UppASD, the model ends in a spiral or canted state, 2.7 meV per spin below this order. That gain is 18.0% of the cooled state's energy. In that state the Co2–Cr pairs at 2.84 Å that are parallel in this order have a mean cosine of +0.82, and the Co2–Cr pairs at 4.87 Å that are parallel in this order have a mean cosine of −0.25.", "In a classical Monte Carlo (UppASD) the cooled state orders at 43 K, against 150 K in mean field. Since that state isn't the collinear order that was calculated, neither of its temperatures is given as a value. In a ferrimagnet the Curie–Weiss temperature describes only the susceptibility far above the transition, and says little about the transition itself.", "With the same couplings, quantum spins that all had one S would have mean-field and Curie–Weiss temperatures (S + 1)/S times as large as these classical ones. But the model's moments differ in size, and if the real spins do too, no such factor holds.", "The remaining notes are on the crystal's structure and ground state.", "The crystal's relaxation began in space group R-3m with 12 atoms in the primitive cell, and didn't keep that symmetry.", "Another structure of this formula, one from the Materials Project in space group P6_3mc, lies 46 meV per atom below the crystal.", "The magnetic order is undecided, since the lowest states are too close to rank with confidence.", "The gap depends on the order: in r²SCAN+U+rVV10 and on the same k-points, another state, with opposed spins and no net moment, has a gap that is 0.06 eV wider."]}, "run_times": {"this_property": ["r²SCAN+U+rVV10 single point, 25 runs (spin-polarised): from 6 s (12 atoms, 162 k-points) to 42 s (24 atoms, 81 k-points) on 16 vCPUs, summing to 8.4 min.", "UppASD, classical Heisenberg Monte Carlo temperature scan with the model's ground state (4 spins and 23 couplings per cell, supercells of some thousands of spins): 49 s on 16 vCPUs (Intel Xeon).", "Together these used 2.5 vCPU-hours."]}}